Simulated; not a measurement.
{"formula": "CsK2Sr2Cl7", "space_group": "C2/m", "property": "spin–orbit splittings at the band edges", "method": {"name": "r²SCAN with spin–orbit coupling", "program": "dft", "known_error": "In our tests on 11 semiconductors with no atom heavier than tellurium, r²SCAN's split-off energies were typically 5% under the measured ones (in Carrier and Wei, arXiv:cond-mat/0403409), while its gaps are usually too narrow, and its spin splittings have had only one test against measurement (Sakano et al., arXiv:1205.3005)."}, "notes": ["The bands, and so the gap, were made self-consistent with spin–orbit coupling, with no atom moved.", "The crystal has an inversion, which with time reversal keeps every level twofold, so no band's spins are split.", "Coordinates of k are in the reciprocal axes of the conventional cell.", "The remaining notes are on the crystal's structure and ground state.", "The gap of a halide in r²SCAN+rVV10 is typically 25 to 35% too narrow, by our tests."], "values": {"r²SCAN_gap_without_the_coupling_eV": 5.38, "r²SCAN_gap_with_the_coupling_eV": 5.37, "valence_top_at": "zone-boundary point k = (1, 0, −0.5)", "conduction_bottom_at": "Γ", "valence_spin_splitting_meV": 0, "valence_spin_splitting_coefficient_α_eV_Å": 0, "conduction_spin_splitting_meV": 0, "conduction_spin_splitting_coefficient_α_eV_Å": 0}, "structure": {"cell": {"a": 7.947, "b": 7.931, "c": 13.802, "beta": 104.41}, "sites": [["Cs", "2a", 0, 0, 0], ["K", "4i", 0.1105, 0, 0.3608], ["Sr", "4i", 0.4132, 0, 0.7871], ["Cl", "2b", 0, 0.5, 0], ["Cl", "4i", 0.2615, 0, 0.5817], ["Cl", "8j", 0.1714, 0.2549, 0.7975]], "relaxed_in": "r²SCAN+rVV10", "starting_structure": "a calculated one from the Alexandria database"}, "ground_state": {"method": "r²SCAN+rVV10", "program": "dft", "energy_above_hull_meV_per_atom": 88, "magnetic_order": "none"}, "notes_on_the_results": {"notes": ["Without the coupling, neither edge is a threefold level that lies clear of the other bands, so no split-off energy is given."]}, "run_times": {"this_property": ["r²SCAN single point, 2 runs (12 atoms): 13 s (24 k-points) and 26 s (96 k-points) on 4 vCPUs (Intel Xeon).", "r²SCAN single point with band energies (12 atoms, 24 k-points, bands at 79 k-points): 21 s on 16 vCPUs (Intel Xeon).", "r²SCAN single point with band energies (12 atoms, 24 k-points, bands at 20 k-points): 23 s on 4 vCPUs (Intel Xeon).", "r²SCAN+SOC single point with band energies (12 atoms, 24 k-points, with a search for the band edges over many further k-points): 22 s on 16 vCPUs (Intel Xeon).", "Together these used 16 vCPU-minutes."]}}